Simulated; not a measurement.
{"formula": "C4H6ClNO6S2", "space_group": "P2_12_12_1", "property": "electric field gradients and quadrupole couplings", "method": {"name": "r²SCAN+rVV10", "program": "dft", "known_error": "In our tests on 74 crystals, 83 quadrupole couplings of various elements lay typically 10% from the measured ones, and within 25% four times in five, though small ones can be far off."}, "notes": ["The gradients are for atoms at rest. Vzz is the tensor's principal value of largest size. A coupling is the size of eQVzz/h, for the isotope's tabulated quadrupole moment Q (Stone, IAEA, INDC(NDS)-0833, 2021). A site's number counts its element's sites in the structure's order.", "Our tests had no ²H, and no ¹⁴N in a molecule. Where water or a CH₃, NH₃ or NH₄ group turns, a measured coupling is an average, and can be far smaller.", "The remaining notes are on the crystal's structure and ground state.", "In a crystal of molecules, the gap in r²SCAN+rVV10 was typically 35 to 45% narrower than by G₀W₀ in our tests."], "caution": "Some of these results are doubtful; see the notes after them.", "values": {"sites": {"C1": {"Vzz_1e21_V_per_m2": 3.04, "asymmetry": 0.8}, "C2": {"Vzz_1e21_V_per_m2": -3.64, "asymmetry": 0.83}, "C3": {"Vzz_1e21_V_per_m2": 2.89, "asymmetry": 0.08}, "C4": {"Vzz_1e21_V_per_m2": 2.8, "asymmetry": 0.07}, "H1": {"Vzz_1e21_V_per_m2": 2.73, "asymmetry": 0.06, "isotope": "2H", "quadrupole_coupling_size_MHz": 0.189, "highest_NQR_line_MHz": 0.144}, "H2": {"Vzz_1e21_V_per_m2": 2.75, "asymmetry": 0.05, "isotope": "2H", "quadrupole_coupling_size_MHz": 0.19, "highest_NQR_line_MHz": 0.145}, "H3": {"Vzz_1e21_V_per_m2": 2.74, "asymmetry": 0.03, "isotope": "2H", "quadrupole_coupling_size_MHz": 0.189, "highest_NQR_line_MHz": 0.143}, "H4": {"Vzz_1e21_V_per_m2": 2.74, "asymmetry": 0.04, "isotope": "2H", "quadrupole_coupling_size_MHz": 0.19, "highest_NQR_line_MHz": 0.144}, "H5": {"Vzz_1e21_V_per_m2": 2.67, "asymmetry": 0.05, "isotope": "2H", "quadrupole_coupling_size_MHz": 0.184, "highest_NQR_line_MHz": 0.141}, "H6": {"Vzz_1e21_V_per_m2": 2.76, "asymmetry": 0.04, "isotope": "2H", "quadrupole_coupling_size_MHz": 0.191, "highest_NQR_line_MHz": 0.145}, "O1": {"Vzz_1e21_V_per_m2": -16.4, "asymmetry": 0.29, "isotope": "17O", "quadrupole_coupling_size_MHz": 10.2, "highest_NQR_line_MHz": 3.0}, "O2": {"Vzz_1e21_V_per_m2": 11.5, "asymmetry": 0.25, "isotope": "17O", "quadrupole_coupling_size_MHz": 7.15, "highest_NQR_line_MHz": 2.12}, "O3": {"Vzz_1e21_V_per_m2": 11.6, "asymmetry": 0.31, "isotope": "17O", "quadrupole_coupling_size_MHz": 7.16, "highest_NQR_line_MHz": 2.11}, "O4": {"Vzz_1e21_V_per_m2": -14.5, "asymmetry": 0.34, "isotope": "17O", "quadrupole_coupling_size_MHz": 8.97, "highest_NQR_line_MHz": 2.63}, "O5": {"Vzz_1e21_V_per_m2": 11.2, "asymmetry": 0.33, "isotope": "17O", "quadrupole_coupling_size_MHz": 6.95, "highest_NQR_line_MHz": 2.04}, "O6": {"Vzz_1e21_V_per_m2": 11.3, "asymmetry": 0.32, "isotope": "17O", "quadrupole_coupling_size_MHz": 6.97, "highest_NQR_line_MHz": 2.05}, "N": {"Vzz_1e21_V_per_m2": -9.7, "asymmetry": 0.09, "isotope": "14N", "quadrupole_coupling_size_MHz": 4.79, "highest_NQR_line_MHz": 3.71}, "S1": {"Vzz_1e21_V_per_m2": 9.27, "asymmetry": 0.22, "isotope": "33S", "quadrupole_coupling_size_MHz": 15.6, "highest_NQR_line_MHz": 7.84}, "S2": {"Vzz_1e21_V_per_m2": 9.32, "asymmetry": 0.31, "isotope": "33S", "quadrupole_coupling_size_MHz": 15.6, "highest_NQR_line_MHz": 7.95}, "Cl": {"Vzz_1e21_V_per_m2": 31.3, "asymmetry": 0.34, "Vzz_axis": "towards a neighbouring C", "isotope": "35Cl", "quadrupole_coupling_size_MHz": 61.8, "highest_NQR_line_MHz": 31.5}}}, "structure": {"cell": {"a": 8.734, "b": 9.251, "c": 11.341}, "sites": [["C", "4a", 0.0048, 0.3007, 0.0661], ["C", "4a", 0.034, 0.6526, 0.4877], ["C", "4a", 0.0658, 0.9067, 0.7479], ["C", "4a", 0.1353, 0.6358, 0.11], ["H", "4a", 0.0179, 0.8883, 0.8355], ["H", "4a", 0.1131, 0.7353, 0.1584], ["H", "4a", 0.1163, 1.0138, 0.7415], ["H", "4a", 0.147, 0.8215, 0.7261], ["H", "4a", 0.1639, 0.5492, 0.1712], ["H", "4a", 0.2221, 0.65, 0.0422], ["O", "4a", 0.0187, 0.3133, 0.171], ["O", "4a", 0.0654, 0.1729, 0.5613], ["O", "4a", 0.1515, 0.2534, 0.8524], ["O", "4a", 0.1367, 0.633, 0.5546], ["O", "4a", 0.1548, 0.0677, 0.3728], ["O", "4a", 0.1884, 0.518, 0.836], ["N", "4a", -0.0038, 0.9162, 0.513], ["S", "4a", 0.0366, 0.0879, 0.4579], ["S", "4a", 0.0881, 0.3969, 0.8499], ["Cl", "4a", 0.0736, 0.0139, 0.076]], "relaxed_in": "r²SCAN+rVV10", "starting_structure": "a measured one from the Crystallography Open Database"}, "ground_state": {"method": "r²SCAN+rVV10", "program": "dft", "energy_above_hull_meV_per_atom": 318, "magnetic_order": "none"}, "notes_on_the_results": {"notes": ["By Löwdin's projections, Cl's p orbital along the axis of Vzz holds 1.31 electrons, and the two across it 1.89 each on average. These counts move charge from anions to cations, so they compare only between sites with like neighbours, and to about 0.03 electron. In our tests such counts followed large changes of a gradient, but not always those of about 10%.", "Where the asymmetry is near 1, Vzz's sign and axis say little."]}, "run_times": {"this_property": ["r²SCAN+rVV10 single point with electric field gradients (80 atoms, 54 k-points): 78 s on 16 vCPUs (Intel Xeon).", "r²SCAN+rVV10 single point (80 atoms, 54 k-points): 1.8 min on 16 vCPUs (Intel Xeon).", "Together these used 50 vCPU-minutes."]}}